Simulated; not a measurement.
{"formula": "Sr6HfO8", "space_group": "Fm-3m", "property": "band gap under pressure", "method": {"name": "r²SCAN, from cells of slightly less and more volume with the shape and atoms relaxed, at 0 K", "program": "dft", "known_error": "In our tests of r²SCAN on nine mostly stiff crystals without moments, the gap's dE/d ln V was on average 1.0 eV from the measured one and its dE/dP 7 meV per GPa, though a soft crystal's error per GPa can be many times that."}, "notes": ["The slopes leave out spin–orbit coupling, which can change them.", "The remaining notes are on the crystal's structure and ground state.", "The gap in r²SCAN is typically 20 to 30% too narrow, by our tests."], "structure": {"cell": {"a": 10.133}, "sites": [["Sr", "24d", 0, 0.25, 0.25], ["Hf", "4a", 0, 0, 0], ["O", "8c", 0.25, 0.25, 0.25], ["O", "24e", 0.2098, 0, 0]], "relaxed_in": "r²SCAN", "starting_structure": "a calculated one, made by putting other elements into a structure from the Materials Project or the Crystallography Open Database and relaxing it with the learned potential PET-OMat"}, "values": {"gap_slope_with_pressure_meV_per_GPa": 63.8, "gap_slope_with_log_volume_eV": -5.97, "least_direct_gap_slope_with_log_volume_eV": -5.97, "hydrostatic_bulk_modulus_GPa": 93.6}, "ground_state": {"method": "r²SCAN", "program": "dft", "energy_above_hull_meV_per_atom": 24, "band_gap_eV": 4.14, "band_gap_with_spin_orbit_eV": 4.11, "magnetic_order": "none"}, "notes_on_the_results": {"notes": ["With 2% less and more volume (steps of 0.02 in ln V), and the shape and atoms relaxed, the pressure changes by +1.95 and −1.79 GPa, which is a bulk modulus of 93.6 GPa.", "The r²SCAN gap changes by +120 meV when squeezed and by −119 meV when stretched, so dE/d ln V is −5.97 eV and dE/dP is 63.8 meV per GPa.", "The gap stays direct, so the least direct gap has nearly the same slope."]}, "run_times": {"this_property": ["r²SCAN relaxation in a fixed cell, 3 runs (15 atoms, 6×6×6 k-mesh): from 5 s (2 steps) to 18 s (3 steps) on 16 vCPUs (AMD EPYC), summing to 31 s.", "r²SCAN single point with band energies, 3 runs (15 atoms, 4×4×4 k-mesh, bands at 8 k-points): 5 to 10 s each on 4 vCPUs (AMD EPYC), summing to 21 s.", "Together these used 9.7 vCPU-minutes."]}}